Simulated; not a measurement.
{"formula": "MoFe14Ge", "space_group": "Cmmm", "property": "magnetic ground state among collinear orders", "method": {"name": "r²SCAN", "program": "dft", "known_error": "On metals of V to Ni other than oxides and halides in our tests, it told rightly whether a magnet has a net moment or is an antiferromagnet in 82 of 96, made strong magnets' net moments 14% too large on average, and gave moments to 13 of 22 that have no magnetic order. Its competing phases and elements may have used any of our builds. Put on one zero, their energies agreed within 0.13 meV per atom in nine of ten, but about one magnetic run in fifty ended in another state."}, "notes": ["The moments are spins alone, and a site's is that within a sphere whose radius is about 0.4 of its atom's shortest bond.", "A label such as Fe1 counts that element's sites, in the structure's order.", "Moments that are too large can reverse the polarisation's sign, as they do in iron.", "r²SCAN puts the magnetic metals Cr, Fe and Co too low in energy beside many of their compounds, so one that has been made can seem unstable, most of all where that element is among its competing phases.", "In our tests r²SCAN made most magnetic metals' net moments too large, a few by over half. A weak moment can be several times too large, and even a large one may not be real."], "caution": "Some of these results are doubtful; see the notes after them.", "structure": {"cell": {"a": 5.796, "b": 8.159, "c": 8.155}, "sites": [["Mo", "2a", 0, 0, 0], ["Fe", "2c", 0.5, 0, 0.5], ["Fe", "2d", 0, 0, 0.5], ["Fe", "4e", 0.25, 0.25, 0], ["Fe", "4f", 0.25, 0.25, 0.5], ["Fe", "8n", 0, 0.2519, 0.2505], ["Fe", "8o", 0.2485, 0, 0.2576], ["Ge", "2b", 0.5, 0, 0]], "relaxed_in": "r²SCAN", "starting_structure": "a calculated one from the Alexandria database"}, "values": {"magnetic_order": "ferrimagnetic", "kind_of_order_is_decided_in_this_method": true, "net_moment_μB_per_formula_unit": 34.97, "magnetisation_T": 2.11, "site_moments_μB": {"Mo": -0.59, "Fe1": 2.81, "Fe2": 2.72, "Fe3": 2.4, "Fe4": 2.83, "Fe5": 2.77, "Fe6": 2.64, "Ge": -0.08}, "spin_polarisation_at_fermi_level_percent": -28, "list_of_orders": [{"order": "parallel spins on Fe1, Fe2, Fe3, Fe4, Fe5 and Fe6 with Mo opposed", "energy_meV_per_magnetic_atom": 0}, {"order": "spins opposed in none of the Fe2–Fe6 pairs at 2.45 Å, none of the Fe1–Fe6 pairs at 2.46 Å, half of the Fe3–Fe5 pairs at 2.50 Å and all of the Fe3–Fe3 pairs at 2.90 Å", "energy_meV_per_magnetic_atom": 31}, {"order": "spins opposed in none of the Fe2–Fe6 pairs at 2.45 Å, none of the Fe1–Fe6 pairs at 2.46 Å, half of the Fe3–Fe5 pairs at 2.50 Å and none of the Fe3–Fe3 pairs at 2.90 Å", "energy_meV_per_magnetic_atom": 32}, {"order": "spins opposed in all of the Fe2–Fe6 pairs at 2.45 Å, none of the Fe1–Fe6 pairs at 2.46 Å, none of the Fe3–Fe5 pairs at 2.50 Å and none of the Fe3–Fe3 pairs at 2.90 Å", "energy_meV_per_magnetic_atom": 96}]}, "ground_state": {"method": "r²SCAN", "program": "dft", "energy_above_hull_meV_per_atom": 59}, "notes_on_the_results": {"notes": ["By their coarse meshes of k-points, the list's energies can be several meV off.", "The polarisation is averaged over about 0.1 eV, and is negative since it favours the minority spin.", "This is the lowest state found from 43 collinear starts. The list's distances and energies, per Fe, are from rougher runs with fewer k-points, on the structure relaxed from parallel spins. With the two compared states relaxed and with the full k-points, the best other state whose large spins aren't parallel (spins opposed in none of the Fe2–Fe6 pairs at 2.45 Å, none of Fe1–Fe6 at 2.46 Å, half of Fe3–Fe5 at 2.50 Å and none of Fe3–Fe3 at 2.90 Å) lies 30 meV per Fe higher. The list leaves out further states, from +102 up."]}}